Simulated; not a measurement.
{"material": "amorphous Ge₆₉Nb₂₆Ti₅ oxide", "family": "optical oxide films and glasses", "design": {"base": "Ge", "second": "Nb", "second_percent": 26, "third": "Ti", "third_percent": 5, "fourth": null, "fourth_percent": 0}, "nominal_atomic_percent": {"Ge": 22.04, "Nb": 8.31, "O": 68.05, "Ti": 1.6}, "method": "One cell of this glass, which learned potentials quenched from the melt and DFT then relaxed. One cell's values scatter about the glass's. Springs kept the hot anions from pairing. So fast a quench leaves more disorder than a real glass has, and the composition may really crystallise or unmix. VASP then calculated the cells in r²SCAN+rVV10 at one k-point, without spin. A cell counts as relaxed if no force is over 0.15 eV/Å. A learned potential proposes how the ions follow a strain or a field, and directions in which it slides are pinned. That can leave one cell's modulus a fifth too high. The moduli are Voigt's averages, an upper bound. Neighbours are counted within 1.32 times the cation's usual distance to its three nearest anions, and their means are over the cations. The mean bond length averages each kind of bond's median. The formation energy is from the elements' crystals and molecules, whose runs had their own cutoff and k-meshes, with no correction. The electrons' responses are plain r²SCAN's. The spectrum is of independent electrons on a finer mesh, with the empty bands raised by HSE06's shift. Tauc's line is fitted where α is 30,000 to 200,000 per cm, and no gap is given where it ends well below the cells' lowest transitions. The index is at 633 nm, from ε∞ in a finite field, with that spectrum's dispersion.", "check_against_measurements": {"summary": "Against measurements on dense films and bulk glasses of oxides and oxynitrides, this method's mean error, and its root-mean-square error in a change, were: density 1% low and 5% (45 cases); Young's modulus 18% low and 21% (29 cases); index 1% high and 3% (34 cases); dielectric constant κ 3% low and 37% (76 cases); Tauc gap 13% low and 23% (31 cases, and 1 with no value). Over amorphous materials of all sorts, they were 1% high and 2% for 50 bond lengths, and 1% high and 13% for 53 coordination numbers. No formation energy or thermal conductivity was compared.", "properties": {"density": {"bar": "met", "least_change_taken_as_resolved": "12%"}, "Young's modulus": {"bar": "missed, with an error in a change of 21% (23% among films), against a bar of 11% and 64% for predicting no change", "least_change_taken_as_resolved": "26%"}, "refractive index": {"bar": "missed, with an error in a change of 4.1% among films, against a bar of 3.5% and 19% for predicting no change", "least_change_taken_as_resolved": "7%"}, "dielectric constant κ": {"bar": "missed, with an error in a change of 37% (45% among films), against a bar of 15% and 90% for predicting no change", "least_change_taken_as_resolved": "57%"}, "Tauc gap": {"bar": "missed, with an error in a change of 23%, against a bar of 9% and 39% for predicting no change", "least_change_taken_as_resolved": "26%"}, "mean bond length": {"bar": "missed, with an error in a change of 2.7% among films, against a bar of 2% and 22% for predicting no change", "least_change_taken_as_resolved": "4%"}, "mean coordination number": {"bar": "missed, with an error in a change of 13% (15% among films), against a bar of 10% and 69% for predicting no change", "least_change_taken_as_resolved": "17%"}}}, "atoms_in_the_cell": {"Ge": 22, "Nb": 8, "O": 68, "Ti": 2}, "density_g_per_cm3": 3.987, "youngs_modulus_gpa": 61.82, "mean_coordination": 4.594, "mean_bond_length_angstrom": 1.816, "formation_energy_ev_per_atom": -2.12, "static_dielectric_constant": 9.852, "refractive_index": 1.835, "tauc_gap_ev": 4.587, "bulk_modulus_gpa": 43.615, "shear_modulus_gpa": 24.459, "electronic_dielectric_constant": 3.258, "hse06_gap_between_levels_at_gamma_ev": 4.851, "failures": [], "structure_from_the_learned_potential": {"cubic_cell_side_angstrom": 11.39, "positions_angstrom": {"Ge": [[2.642, 3.132, 5.414], [9.67, 8.199, 3.571], [7.632, 3.973, 8.131], [5.899, 10.232, 9.167], [6.029, 10.128, 3.663], [1.598, 8.764, 7.359], [4.538, 10.206, 6.382], [8.851, 7.108, 0.796], [0.175, 1.579, 4.485], [10.095, 5.506, 8.576], [8.964, 8.328, 9.436], [10.074, 11.173, 2.635], [6.068, 1.049, 1.374], [10.176, 3.714, 2.682], [4.427, 2.75, 10.785], [4.094, 1.371, 7.89], [10.584, 10.704, 8.03], [10.234, 2.902, 10.869], [4.894, 9.707, 0.838], [1.423, 5.639, 6.797], [8.993, 1.545, 6.534], [5.855, 5.289, 5.765]], "Nb": [[0.344, 6.587, 1.927], [3.653, 5.655, 0.448], [7.704, 8.348, 6.169], [4.873, 4.034, 2.861], [1.999, 8.662, 10.94], [8.825, 11.137, 10.97], [1.538, 0.943, 9.98], [4.221, 4.621, 8.141]], "O": [[7.191, 9.653, 4.937], [7.647, 1.622, 5.425], [1.968, 5.817, 1.616], [0.013, 11.367, 3.764], [5.2, 6.013, 8.721], [11.352, 0.64, 8.813], [8.671, 8.753, 7.664], [9.209, 7.792, 5.201], [9.029, 1.157, 2.902], [11.368, 7.925, 3.269], [7.382, 7.491, 9.397], [1.75, 1.65, 5.205], [8.634, 7.257, 2.524], [8.494, 2.477, 7.923], [0.668, 8.253, 0.664], [0.098, 2.634, 3.099], [6.651, 6.831, 5.962], [9.992, 9.892, 9.524], [3.335, 8.965, 0.9], [6.309, 2.609, 2.381], [3.029, 1.728, 10.837], [10.081, 4.16, 9.688], [2.409, 1.127, 8.301], [4.646, 0.017, 1.193], [11.206, 5.259, 7.293], [6.396, 0.388, 3.198], [4.415, 5.725, 2.398], [5.9, 9.147, 2.203], [8.598, 5.359, 7.667], [3.813, 4.413, 10.28], [4.176, 3.626, 1.08], [10.443, 2.106, 5.726], [9.172, 1.492, 10.497], [3.663, 2.939, 6.811], [7.004, 4.319, 9.697], [6.24, 4.085, 7.029], [10.222, 7.078, 9.309], [9.171, 9.817, 3.21], [8.824, 8.641, 11.277], [4.665, 0.561, 6.421], [5.926, 1.982, 11.24], [5.839, 9.494, 7.467], [4.206, 5.441, 6.254], [9.69, 3.495, 1.017], [2.682, 6.838, 10.762], [4.618, 9.811, 4.675], [2.426, 5.167, 8.155], [10.922, 5.255, 2.996], [7.555, 10.613, 9.554], [3.601, 3.27, 3.943], [3.003, 9.701, 6.971], [1.588, 8.485, 9.061], [1.72, 10.628, 10.671], [8.724, 3.607, 3.641], [5.226, 6.49, 0.045], [6.167, 4.531, 4.244], [7.759, 5.949, 0.211], [0.155, 9.696, 6.976], [5.377, 9.297, 10.574], [4.764, 0.128, 9.055], [1.628, 4.553, 5.438], [4.773, 2.732, 8.899], [0.437, 2.245, 10.916], [9.265, 11.289, 7.024], [7.469, 0.039, 0.792], [10.436, 6.317, 0.611], [1.582, 7.319, 6.369], [10.25, 11.023, 0.908]], "Ti": [[6.577, 6.1, 10.187], [7.719, 2.08, 3.683]]}}, "structure_relaxed_by_dft": {"cubic_cell_side_angstrom": 11.365, "positions_angstrom": {"Ge": [[2.625, 3.134, 5.451], [9.586, 8.071, 3.502], [7.542, 3.989, 8.151], [5.962, 10.095, 9.1], [6.029, 10.053, 3.613], [1.631, 8.742, 7.366], [4.564, 10.138, 6.318], [8.954, 7.075, 0.628], [0.161, 1.561, 4.55], [9.962, 5.605, 8.644], [8.776, 8.526, 9.373], [10.022, 11.106, 2.735], [6.075, 1.029, 1.366], [10.161, 3.655, 2.669], [4.476, 2.785, 10.77], [4.202, 1.341, 7.851], [10.64, 10.748, 8.007], [10.239, 2.899, 10.809], [4.851, 9.67, 0.806], [1.38, 5.627, 6.849], [8.951, 1.575, 6.555], [5.752, 5.287, 5.746]], "Nb": [[0.372, 6.547, 1.927], [3.686, 5.698, 0.48], [7.645, 8.303, 6.15], [4.853, 4.027, 2.877], [1.958, 8.653, 10.932], [8.925, 11.052, 11.022], [1.601, 0.96, 9.954], [4.211, 4.617, 8.156]], "O": [[7.186, 9.614, 4.899], [7.597, 1.624, 5.446], [2.019, 5.804, 1.638], [11.297, 11.287, 3.922], [5.1, 6.123, 8.622], [0.05, 0.742, 8.737], [8.747, 8.732, 7.548], [9.064, 7.647, 5.105], [8.966, 1.11, 2.947], [11.312, 7.854, 3.283], [7.181, 7.673, 9.283], [1.753, 1.629, 5.238], [8.656, 7.125, 2.366], [8.406, 2.491, 7.944], [0.638, 8.233, 0.697], [0.076, 2.535, 3.099], [6.5, 6.849, 5.935], [10.059, 9.941, 9.5], [3.289, 8.94, 0.943], [6.259, 2.586, 2.418], [3.078, 1.747, 10.826], [9.93, 4.161, 9.652], [2.559, 0.952, 8.323], [4.64, 0.015, 1.145], [11.11, 5.457, 7.373], [6.388, 0.344, 3.158], [4.467, 5.744, 2.412], [5.904, 9.091, 2.135], [8.473, 5.413, 7.708], [3.873, 4.463, 10.275], [4.184, 3.655, 1.089], [10.406, 2.165, 5.768], [9.258, 1.411, 10.465], [3.679, 2.895, 6.82], [6.773, 4.35, 9.652], [6.16, 4.096, 7.019], [9.966, 7.145, 9.44], [9.098, 9.7, 3.129], [8.82, 8.7, 11.269], [4.663, 0.518, 6.338], [5.974, 2.024, 11.247], [5.907, 9.429, 7.369], [4.087, 5.376, 6.217], [9.663, 3.403, 1.01], [2.697, 6.844, 10.746], [4.599, 9.72, 4.613], [2.378, 5.054, 8.175], [10.937, 5.184, 2.97], [7.661, 10.267, 9.539], [3.537, 3.314, 3.952], [3.143, 9.567, 7.112], [1.495, 8.444, 9.066], [1.701, 10.624, 10.675], [8.702, 3.583, 3.629], [5.252, 6.576, 0.062], [6.158, 4.493, 4.256], [7.848, 5.989, 11.289], [0.255, 9.757, 6.94], [5.181, 9.288, 10.467], [5.147, 0.239, 8.958], [1.502, 4.477, 5.525], [4.759, 2.744, 8.896], [0.512, 2.356, 10.82], [9.271, 11.298, 7.038], [7.471, 0.031, 0.729], [10.512, 6.208, 0.551], [1.643, 7.291, 6.38], [10.289, 11.007, 0.997]], "Ti": [[6.477, 6.202, 10.075], [7.668, 2.087, 3.705]]}}, "run_times": ["melt and quench on the learned potential PET-MAD-S 1.6 (with VASP's single points, to correct its pressure), 6 runs (97 to 100 atoms): 8,097 to 15,372 s each on 4 vCPUs (AMD EPYC).", "r²SCAN+rVV10 relaxation in VASP, 6 runs (97 to 100 atoms): 1,134 to 4,943 s each on 16 vCPUs (AMD EPYC, Intel Xeon).", "r²SCAN response to a field in VASP, 4 runs (97 to 100 atoms): 2,733 to 4,540 s each on 16 vCPUs (AMD EPYC).", "r²SCAN+rVV10 force constants in VASP, 4 runs (97 to 100 atoms): 1,445 to 2,541 s each on 16 vCPUs (AMD EPYC).", "r²SCAN+rVV10 elastic constants in VASP, 6 runs (97 to 100 atoms): 2,150 to 4,508 s each on 16 vCPUs (AMD EPYC).", "HSE06 levels in VASP, 4 runs (97 to 100 atoms): 334 to 437 s each on 16 vCPUs (AMD EPYC).", "r²SCAN optical spectrum in VASP, 4 runs (97 to 100 atoms): 1,069 to 1,325 s each on 16 vCPUs (AMD EPYC).", "r²SCAN response to a field in VASP (again, by damped steps, as the Born charges had missed their sum rule), 2 runs (97 to 100 atoms): 5,067 to 5,975 s each on 16 vCPUs (AMD EPYC)."]}